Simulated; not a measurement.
{"material": "Pnma NiGe(101) on P6₃/mmc Pt₂Si₃(0001)", "family": "joints between two conductors", "design": {"substrate": "Pt2Si3", "film": "NiGe", "fit": 1}, "method": "One abrupt interface between two stoichiometric slabs in vacuum, at 0 K, with the film strained to the substrate. Indices are on the axes of each space group's standard setting. Each crystal was relaxed beforehand in r²SCAN+rVV10 in VASP. The learned potential PET-MAD ranked its faces and endings, and with D3 chose the arrangement, and but for magnetic metals and some other magnets set the film's thinning and inner displacements and each slab's far face, which DFT holds as they are. r²SCAN+rVV10 in our DFT code (PAW, 480 eV, dipole correction) relaxed up to 6 Å on each side of the interface, and the same atoms of each slab alone, for up to three pairs of endings. The values are those of the pair with the highest work of separation less the cost of its two cuts, which is the potential's less what the bare slabs gain in DFT.", "check_against_measurements": {"summary": "The works were compared with published values for 30 pairs. The 6 pairs of solid elements, whose values rest on estimated surface energies, were 0.27 J/m² off (root mean square), but the 24 of a metal on a carbide, nitride or boride, mostly measured as liquid drops and then raised by 28% (the median by which the solid metals' calculated surface energies exceed their liquids' measured surface tensions), were 1.3 J/m² too high on average, and their differences hardly beat predicting none (1.15 against 1.26 J/m²). The work functions of 41 faces, nearly all of elements, were 0.31 eV off, and 0.11 eV too low on average. Works between other compounds, and the distance, are unchecked. About a fifth of the library was added after this comparison: most of its magnets, ordered alloys and semimetals, every crystal of over 24 atoms, and those with Pr, Nd or a noble gas.", "properties": {"work of separation": {"bar": "missed, with an error in a change of 1.18 J/m², against a bar of 0.45 and 1.44 for predicting no change", "least_change_taken_as_resolved": "1.45 J/m²"}, "contact potential": {"bar": "missed, with an error in a change of 0.41 eV, against a bar of 0.30 and 0.82 for predicting no change", "least_change_taken_as_resolved": "0.45 eV"}}}, "warnings": ["Nothing tests how far the two crystals would react in time, or whether this interface could be grown. Other faces, endings or oxygen contents can give very different values."], "substrate": {"formula": "Pt2Si3", "space_group": "P6_3/mmc", "lattice_lengths_A": [3.903, 3.903, 12.003], "face": "(0001)", "cells_in_the_ending": 1, "outer_planes_before_relaxing": "Si, Pt at 0.9 Å, Si at 2.2 Å", "on_the_relaxed_bare_face": "each element's outermost atom lies at a depth of 0.0 Å for Si and 0.7 Å for Pt", "bare_work_function_eV": 4.36}, "film": {"formula": "NiGe", "space_group": "Pnma", "lattice_lengths_A": [5.315, 3.426, 5.777], "face": "(101)", "cells_in_the_ending": 1, "outer_planes_before_relaxing": "Ni₂Ge, Ge at 0.8 Å, Ge at 1.6 Å, Ni₂Ge at 2.4 Å", "on_the_relaxed_bare_face": "each element's outermost atom lies at a depth of 0.0 Å for Ge and 0.2 Å for Ni", "note": "The lattice lengths are the unstrained crystal's, and the bare levels the strained film's.", "bare_work_function_eV": 4.74}, "fit": "2 cells of NiGe(101) on 4 of Pt₂Si₃(0001), with [010] along [1-100], in 52.8 Å² and 88 atoms; the film is strained by −0.6% and −1.3% in the plane and +0.9% along its normal", "values": {"work_of_separation_J_per_m2": 2.75, "shortest_distance_across_A": 2.23, "contact_potential_eV": 0.37}, "standard_errors": {}, "definitions": {"work_of_separation_J_per_m2": "The energy to part the interface into two relaxed slabs, with the film still strained.", "shortest_distance_across_A": "The shortest distance between an atom of the substrate and one of the film.", "contact_potential_eV": "The film's work function less the substrate's, on the bare faces that join."}, "search": ["the learned potential PET-MAD, with D3's dispersion, relaxed 48 placings of 6 pairs of endings, and has a work of separation of 2.75 J/m² for this one", "Pt₂Si₃ ends, before relaxing and in one cell of its face, in Si, Pt at 0.9 Å, Si at 2.2 Å", "NiGe ends, before relaxing and in one cell of its face, in Ni₂Ge, Ge at 0.8 Å, Ge at 1.6 Å, Ni₂Ge at 2.4 Å"], "other_endings": ["in the same DFT with Pt₂Si₃ ending in Pt, Si at 0.9 Å, Si at 2.4 Å, which ranks 0.21 J/m² behind: contact potential +0.27 eV and work of separation 2.63 J/m², with a bare work function of 4.47 eV for Pt₂Si₃ and Ni–Si nearest across (its joined cell's furthest atom, of Ni, moved 0.39 Å)", "in the same DFT with NiGe ending in Ge, Ni₂Ge at 0.8 Å, Ni₂Ge at 2.3 Å, which ranks 0.25 J/m² behind: contact potential +0.61 eV and work of separation 2.36 J/m², with a bare work function of 4.97 eV for NiGe and Ni–Si nearest across (its joined cell's furthest atom, of Pt, moved 0.90 Å)"], "bonding": "shortest distance across 2.23 Å (Ni–Si, the film's atom first); contacts within 1.17 times their covalent radii and 0.7 Å of both atoms' shortest: Ni–Si 11.4 per nm² at 2.23–2.33 Å, Ge–Si 1.9 per nm² at 2.56 Å, Ni–Pt 7.6 per nm² at 2.68–2.87 Å, Ge–Pt 3.8 per nm² at 2.74–2.82 Å", "structure": {"cell_A": [[0.0, 6.759, 0.0], [-7.805, 0.0, 0.0], [0.0, 0.0, 35.84]], "symbols": "Si Pt Si Pt Si Si Pt Si Pt Si Si Pt Si Pt Si Si Pt Si Pt Si Si Pt Si Pt Si Si Pt Si Pt Si Si Pt Si Pt Si Si Pt Si Pt Si Ni Ni Ge Ge Ge Ge Ni Ni Ni Ni Ge Ge Ge Ge Ni Ni Ni Ni Ge Ge Ge Ge Ni Ni Ni Ni Ge Ge Ge Ge Ni Ni Ni Ni Ge Ge Ge Ge Ni Ni Ni Ni Ge Ge Ge Ge Ni Ni", "substrate_atoms": 40, "positions_from_the_learned_potential_A": [[-1.94, 1.15, 6.9], [-3.89, 2.27, 7.57], [-3.9, 0.02, 8.82], [-3.91, 2.25, 10.29], [-1.96, 1.13, 11.15], [-3.85, 2.31, 12.67], [-1.94, 1.21, 13.62], [-4.09, 6.67, 14.86], [-2.2, 0.19, 16.3], [-3.83, 1.97, 16.8], [-3.89, 4.53, 6.9], [-5.85, 5.65, 7.57], [-5.85, 3.4, 8.82], [-5.86, 5.63, 10.29], [-3.91, 4.51, 11.15], [-5.91, 5.69, 12.67], [-3.97, 4.58, 13.5], [-5.67, 3.28, 14.87], [-3.64, 4.33, 16.19], [-5.83, 5.29, 16.72], [-5.85, 1.15, 6.9], [-7.8, 2.27, 7.57], [-7.8, 0.02, 8.82], [-0.01, 2.25, 10.29], [-5.86, 1.13, 11.15], [-7.79, 2.31, 12.71], [-5.78, 1.2, 13.51], [-0.14, 6.75, 14.82], [-6.1, 0.94, 16.2], [-0.49, 1.5, 17.21], [-7.8, 4.53, 6.9], [-1.94, 5.65, 7.57], [-1.95, 3.4, 8.82], [-1.96, 5.63, 10.29], [-0.01, 4.51, 11.15], [-1.96, 5.68, 12.71], [-0.0, 4.58, 13.63], [-1.8, 3.36, 14.83], [-7.56, 3.59, 16.33], [-1.55, 4.88, 17.29], [-4.34, 4.95, 28.8], [-0.45, 3.26, 28.75], [-6.62, 4.95, 28.94], [-2.06, 4.95, 28.29], [-4.09, 3.26, 27.29], [-7.27, 3.26, 26.66], [-5.65, 4.95, 26.49], [-1.79, 3.26, 26.47], [-0.09, 4.95, 25.02], [-4.04, 3.26, 24.96], [-2.39, 4.95, 24.89], [-5.58, 4.95, 24.19], [-7.65, 3.26, 23.36], [-3.03, 3.26, 22.72], [-1.39, 4.96, 22.62], [-5.33, 3.26, 22.53], [-3.58, 4.88, 21.03], [-7.54, 3.27, 21.05], [-5.89, 4.96, 20.93], [-1.27, 4.95, 20.31], [-3.29, 3.24, 19.16], [-6.42, 3.28, 18.76], [-4.85, 5.02, 18.73], [-0.93, 3.24, 18.73], [-4.34, 1.57, 28.8], [-0.45, 6.64, 28.75], [-6.62, 1.57, 28.94], [-2.06, 1.57, 28.29], [-4.09, 6.64, 27.29], [-7.27, 6.64, 26.66], [-5.65, 1.57, 26.49], [-1.79, 6.64, 26.47], [-0.09, 1.57, 25.02], [-4.04, 6.64, 24.96], [-2.39, 1.57, 24.89], [-5.58, 1.57, 24.19], [-7.65, 6.64, 23.37], [-3.04, 6.63, 22.66], [-1.38, 1.56, 22.64], [-5.33, 6.64, 22.54], [-3.6, 1.62, 21.1], [-7.57, 6.64, 21.06], [-5.9, 1.56, 20.92], [-1.31, 1.6, 20.34], [-3.32, 6.67, 19.38], [-6.57, 6.7, 18.73], [-4.89, 1.52, 18.72], [-1.07, 6.67, 18.73]], "relaxed_positions_A": [[-1.94, 1.15, 6.9], [-3.89, 2.27, 7.57], [-3.9, 0.02, 8.82], [-3.91, 2.25, 10.29], [-1.96, 1.13, 11.15], [-3.83, 2.34, 12.67], [-1.92, 1.24, 13.62], [-4.11, 6.67, 14.9], [-2.21, 0.24, 16.3], [-3.83, 2.0, 16.83], [-3.89, 4.53, 6.9], [-5.85, 5.65, 7.57], [-5.85, 3.4, 8.82], [-5.86, 5.63, 10.29], [-3.91, 4.51, 11.15], [-5.93, 5.72, 12.67], [-4.01, 4.61, 13.51], [-5.61, 3.27, 14.95], [-3.63, 4.39, 16.21], [-5.84, 5.32, 16.75], [-5.85, 1.15, 6.9], [-7.8, 2.27, 7.57], [-7.8, 0.02, 8.82], [-0.01, 2.25, 10.29], [-5.86, 1.13, 11.15], [-7.77, 2.33, 12.72], [-5.74, 1.24, 13.51], [-0.16, 6.74, 14.87], [-6.1, 0.99, 16.2], [-0.47, 1.54, 17.19], [-7.8, 4.53, 6.9], [-1.94, 5.65, 7.57], [-1.95, 3.4, 8.82], [-1.96, 5.63, 10.29], [-0.01, 4.51, 11.15], [-1.99, 5.71, 12.71], [-0.04, 4.62, 13.62], [-1.79, 3.35, 14.88], [-7.56, 3.65, 16.32], [-1.56, 4.91, 17.31], [-4.33, 4.96, 28.8], [-0.44, 3.27, 28.75], [-6.61, 4.96, 28.95], [-2.05, 4.96, 28.3], [-4.08, 3.27, 27.3], [-7.26, 3.27, 26.66], [-5.64, 4.96, 26.49], [-1.78, 3.27, 26.48], [-0.08, 4.96, 25.02], [-4.03, 3.27, 24.96], [-2.38, 4.96, 24.89], [-5.57, 4.96, 24.19], [-7.63, 3.28, 23.38], [-3.01, 3.28, 22.74], [-1.37, 4.97, 22.59], [-5.32, 3.27, 22.52], [-3.6, 4.88, 21.04], [-7.57, 3.29, 21.06], [-5.91, 4.98, 20.93], [-1.3, 4.96, 20.28], [-3.3, 3.24, 19.19], [-6.43, 3.31, 18.79], [-4.84, 5.03, 18.74], [-0.93, 3.24, 18.71], [-4.33, 1.58, 28.8], [-0.44, 6.65, 28.75], [-6.61, 1.58, 28.95], [-2.05, 1.58, 28.3], [-4.08, 6.65, 27.3], [-7.26, 6.65, 26.66], [-5.64, 1.58, 26.49], [-1.78, 6.65, 26.48], [-0.08, 1.58, 25.02], [-4.03, 6.65, 24.96], [-2.38, 1.58, 24.89], [-5.57, 1.58, 24.19], [-7.63, 6.64, 23.39], [-3.03, 6.64, 22.66], [-1.36, 1.57, 22.64], [-5.32, 6.65, 22.54], [-3.64, 1.64, 21.11], [-7.6, 6.65, 21.08], [-5.94, 1.57, 20.93], [-1.34, 1.61, 20.34], [-3.33, 6.69, 19.41], [-6.59, 6.71, 18.77], [-4.92, 1.54, 18.72], [-1.08, 6.7, 18.71]], "largest_force_eV_per_A": 0.02}, "run_times": ["structure search with the learned potential PET-MAD and D3 (88 atoms): 162 s on 16 vCPUs (AMD EPYC).", "r²SCAN+rVV10 relaxation of a slab in our DFT code, 7 runs (40 to 88 atoms): 79 to 810 s each on 16 vCPUs (Intel Xeon).", "r²SCAN+rVV10 single point of a slab in our DFT code, 7 runs (40 to 88 atoms): 70 to 450 s each on 16 vCPUs (AMD EPYC, Intel Xeon)."]}